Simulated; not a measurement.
{"formula": "Rb2NaCdCl5", "space_group": "Cmc2_1", "property": "band gap", "method": {"name": "HSE06, without phonons or spin–orbit coupling, but for the values that name the coupling", "program": "dft"}, "notes": ["Coordinates of k are in the reciprocal axes of the conventional cell."], "caution": "The crystal's structure or ground state is in some doubt; see the notes after the results.", "values": {"band_gap_eV": 4.92, "gap_type": "direct", "valence_top_at": "Γ", "conduction_bottom_at": "Γ", "least_direct_gap_eV": 4.92, "band_gap_with_spin_orbit_eV": 4.91}, "structure": {"cell": {"a": 4.147, "b": 17.713, "c": 13.768}, "sites": [["Rb", "4a", 0, 0.1004, 0], ["Rb", "4a", 0, 0.1418, 0.3826], ["Na", "4a", 0, 0.4699, 0.2233], ["Cd", "4a", 0, 0.2121, 0.6639], ["Cl", "4a", 0, 0.0693, 0.6203], ["Cl", "4a", 0, 0.2761, 0.0368], ["Cl", "4a", 0, 0.3125, 0.2889], ["Cl", "4a", 0, 0.357, 0.6865], ["Cl", "4a", 0, 0.4918, 0.9025]], "relaxed_in": "r²SCAN+rVV10", "starting_structure": "a calculated one from the Alexandria database"}, "ground_state": {"method": "r²SCAN+rVV10", "program": "dft", "energy_above_hull_meV_per_atom": 52, "band_gap_eV": 4.06, "magnetic_order": "none"}, "notes_on_the_results": {"notes": ["The valence bands are as high at the zone-boundary point k = (0, 1, 0), to within 0.01 eV.", "The gap with spin–orbit coupling is HSE06's, less the 0.01 eV that the coupling takes from the gap in r²SCAN on this structure.", "The remaining notes are on the crystal's structure and ground state.", "The crystal's relaxation moved far from the starting structure."], "on_the_method": {"known_error": "In our tests on ten ionic halides to which it gave 4 to 6 eV, HSE06 was 1.1 to 2.6 eV narrower than the measured band gap."}}, "run_times": {"this_property": ["HSE06 single point with band energies (18 atoms, 12 k-points, bands at 3 k-points): 31 s on 16 vCPUs (Intel Xeon).", "r²SCAN single point, 2 runs (18 atoms): 23 s (20 k-points) and 57 s (96 k-points) on 4 vCPUs (Intel Xeon).", "r²SCAN single point with band energies (18 atoms, 20 k-points, bands at 54 k-points): 17 s on 16 vCPUs (Intel Xeon).", "r²SCAN single point with band energies (18 atoms, 20 k-points, bands at 11 k-points): 23 s on 4 vCPUs (Intel Xeon).", "r²SCAN+SOC single point with band energies (18 atoms, 20 k-points, with a search for the band edges over many further k-points): 2.2 min on 16 vCPUs (Intel Xeon).", "Together these used 56 vCPU-minutes.", "Of these, the runs added for a study of the band edges with spin–orbit coupling (methods run: r²SCAN, r²SCAN+SOC) used 47 vCPU-minutes.", "A calculation may also rest on runs that weren't added for it."]}}